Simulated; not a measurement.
{"formula": "MgCd4Te5", "space_group": "I-4m2", "property": "piezoelectric response", "method": {"name": "r²SCAN+rVV10, from the Berry phases and stresses of strained cells, the Born charges and the vibrations at Γ, at 0 K, with the response to a field in r²SCAN", "program": "dft", "known_error": "In our tests of r²SCAN on three crystals like wurtzite, d₃₃ was 2 to 20% from the measured one, and a soft crystal's coefficients, or those whose electrons' and atoms' parts largely cancel, can be much further off."}, "notes": ["The coefficients are the independent ones of one domain, in Voigt's notation, with x along a and y in the plane of a and b. e is for a held strain, and d for a free crystal.", "The values leave out spin–orbit coupling.", "The remaining notes are on the crystal's structure and ground state.", "The gap in r²SCAN+rVV10 is typically 20 to 30% too narrow, by our tests.", "With spin–orbit coupling a gap in r²SCAN+rVV10 is usually too narrow, so it needn't be nearer the real one than the gap without."], "caution": "Some of these results are doubtful; see the notes after them.", "values": {"largest_longitudinal_e_C_per_m2": 0.12, "largest_longitudinal_d_pC_per_N": 3.1, "largest_shear_d_pC_per_N": 5.7, "size_of_hydrostatic_d_pC_per_N": 0.0, "largest_longitudinal_g_mV_m_per_N": 36.1, "largest_thickness_coupling_k2_percent": 0.2, "largest_shear_thickness_coupling_k2_percent": 0.7, "largest_clamped_film_e31f_C_per_m2": 0.11, "largest_harvesting_figure_GPa": 0.2, "e_C_per_m2": {"e15": -0.1, "e31": -0.11}, "d_pC_per_N": {"d15": -5.2, "d31": -2.9}, "elastic_constants_GPa": {"C11": 63.7, "C12": 25.3, "C13": 36.3, "C33": 51.7, "C44": 19.1, "C66": 8.0}}, "structure": {"cell": {"a": 4.602, "c": 32.477}, "sites": [["Mg", "2a", 0, 0, 0], ["Cd", "4e", 0, 0, 0.1997], ["Cd", "4e", 0, 0, 0.4009], ["Te", "2c", 0, 0.5, 0.25], ["Te", "4f", 0, 0.5, 0.0484], ["Te", "4f", 0, 0.5, 0.6494]], "relaxed_in": "r²SCAN+rVV10", "starting_structure": "a calculated one, made by putting other elements into a structure from the Materials Project or the Crystallography Open Database and relaxing it with the learned potential PET-OMat"}, "ground_state": {"method": "r²SCAN+rVV10", "program": "dft", "energy_above_hull_meV_per_atom": 1, "magnetic_order": "none"}, "notes_on_the_results": {"notes": ["The longitudinal e is largest in size along (x, y, z) = (0.82, 0.00, 0.58), at −0.12 C/m². Of that, +0.66 comes from the electrons with the atoms held, and −0.78 from the atoms' shifts.", "A plate's most nearly longitudinal thickness vibration has a coupling k² of up to 0.2%, with the plate's normal along (x, y, z) = (0.81, 0.00, 0.58). Along it, the static permittivity with the cell held is 9.7, and the stiffness against stretching is 67 GPa. A shear thickness vibration's k² is up to 0.7%, with the normal along (x, y, z) = (0.50, 0.50, 0.71). Its motion is along (x, y, z) = (0.71, −0.71, 0.00), with an e of 0.10 C/m² in size and a stiffness at zero field of 19.2 GPa. The static permittivity along that normal is 9.7.", "In a film that its substrate holds in the plane, the transverse coefficient e₃₁,f, which is the charge on its faces for a stretch in the plane, is up to 0.11 C/m² in size, with the film's normal along (x, y, z) = (0.81, 0.00, 0.59). With that normal, e₃₁,f is +0.11 C/m² for any stretch in the plane. Of the +0.11, −0.61 comes from the electrons with the atoms held, and +0.72 from the atoms' shifts. The harvesting figure e₃₁,f²/ε is up to 0.2 GPa, with the normal along (x, y, z) = (0.81, 0.00, 0.59), where the film's relative permittivity is 9.7.", "In size, the largest longitudinal d is 3.1 pC/N, along (x, y, z) = (0.82, 0.00, 0.58). The largest voltage coefficient g of a plate with electrodes on its faces, which is d over the free crystal's permittivity, both along its normal, is 36.1 mV m/N, along (x, y, z) = (0.81, 0.00, 0.58). The largest shear coefficient of any cut is 5.7 pC/N in size, with the field along c, and the shear in the plane normal to the field. The crystal isn't polar, so an equal pressure on all sides gives no polarisation.", "The electrons' and the atoms' parts largely cancel, so e and the figures that follow from it are rough."]}, "run_times": {"this_property": ["r²SCAN+rVV10 finite-difference Γ-point phonons with their ground state (10 atoms, 81 k-points): 1.8 min on 16 vCPUs (AMD EPYC).", "r²SCAN DFPT permittivity and Born charges with their ground state (10 atoms, 81 k-points, 200-point k-mesh for the density and further k-points of its own for the field's response): 7.5 min on 4 vCPUs (Intel Xeon 6975P-C).", "r²SCAN+rVV10 single point with Berry-phase polarisation, 5 runs (10 atoms, 7×7×7 k-mesh): 73 s to 2.9 min each on 16 vCPUs (AMD EPYC), summing to 9.2 min.", "Together these used 3.4 vCPU-hours."]}}